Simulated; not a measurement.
{"formula": "AgRhF6", "space_group": "P-1", "property": "electric field gradients and quadrupole couplings", "method": {"name": "r²SCAN", "program": "dft", "known_error": "In our tests on 74 crystals, none a known magnet or with a U, 83 quadrupole couplings lay typically 10% from the measured ones, but small ones can be far off, and in four salts with nearly degenerate d orbitals Fe's Mössbauer splittings were mostly 1.6 to 3 times too large."}, "notes": ["The gradients are for atoms at rest. Vzz is the tensor's principal value of largest size. A site's number counts its element's sites in the structure's order.", "The gradients are those of the magnetic state, whose order, uneven filling of the orbitals or slight distortion can give a site a gradient or an asymmetry that the structure's symmetry forbids. Where it makes a site's atoms differ, the largest is given.", "The remaining notes are on the crystal's structure and ground state.", "r²SCAN can choose the wrong magnetic order, or give one to a crystal that really has none."], "caution": "The crystal's structure or ground state is in some doubt; see the notes after the results.", "values": {"sites": {"Ag": {"Vzz_1e21_V_per_m2": -13.1, "asymmetry": 0.26, "Vzz_axis": "at 82° to its shortest bond (to F)"}, "Rh": {"Vzz_1e21_V_per_m2": -15.8, "asymmetry": 0.37}, "F1": {"Vzz_1e21_V_per_m2": 16.7, "asymmetry": 0.55}, "F2": {"Vzz_1e21_V_per_m2": 17.2, "asymmetry": 0.21}, "F3": {"Vzz_1e21_V_per_m2": 17.5, "asymmetry": 0.6}}}, "structure": {"cell": {"a": 4.983, "b": 5.032, "c": 5.539, "alpha": 113.14, "beta": 91.72, "gamma": 118.39}, "sites": [["Ag", "1a", 0, 0, 0], ["Rh", "1f", 0.5, 0, 0.5], ["F", "2i", 0.1266, 0.5792, 0.277], ["F", "2i", 0.2653, 0.1488, 0.7192], ["F", "2i", 0.4351, 0.1753, 0.2638]], "relaxed_in": "r²SCAN", "starting_structure": "a calculated one from the Materials Cloud three-dimensional crystals database, as copied in the data set Massive Atomic Diversity"}, "ground_state": {"method": "r²SCAN", "program": "dft", "energy_above_hull_meV_per_atom": 0, "magnetic_order": "ferromagnetic"}, "notes_on_the_results": {"notes": ["By Löwdin's projections, Ag's d orbitals hold 9.45 electrons, and dxy + dx²−y² − (dxz + dyz)/2 − dz² is −0.39, with z along the axis of Vzz. These counts move charge from anions to cations, so they compare only between sites with like neighbours, and to about 0.03 electron. A positive imbalance makes Vzz more positive, but uneven p orbitals, which aren't counted, often outweigh it.", "The remaining notes are on the crystal's structure and ground state.", "The crystal's relaxation began in space group R-3 with 8 atoms in the primitive cell, and didn't keep that symmetry.", "Without a U, the gap in r²SCAN of a compound with moments on an open d shell can be several times too narrow.", "The ground state leaves out spin–orbit coupling, which is strong on Rh, and can change or remove the moments, and with them the order and any gap."]}, "run_times": {"this_property": ["r²SCAN single point with electric field gradients (16 atoms, 192 k-points, spin-polarised): 17 s on 16 vCPUs (AMD EPYC).", "r²SCAN single point (16 atoms, 192 k-points, spin-polarised): 22 s on 16 vCPUs (AMD EPYC).", "Together these used 10 vCPU-minutes."]}}